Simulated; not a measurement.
{"formula": "Sr2Au", "space_group": "Cmc2_1", "property": "electric field gradients and quadrupole couplings", "method": {"name": "r²SCAN", "program": "our DFT code", "known_error": "In our tests on 74 crystals, 83 quadrupole couplings of various elements lay typically 10% from the measured ones, and within 25% four times in five, though small ones can be far off."}, "notes": ["The gradients are for atoms at rest. Vzz is the tensor's principal value of largest size. A coupling is the size of eQVzz/h, for the isotope's tabulated quadrupole moment Q (Stone, IAEA, INDC(NDS)-0833, 2021). A site's number counts its element's sites in the structure's order. The gradients are calculated with harder PAW data than usual, which can change the gradients at elements other than Au by about a tenth.", "Spin–orbit coupling is left out, which can move the gradients at and beside Au. In our tests it moved some heavy elements' by next to nothing, and Bi's in Bi₂Se₃ by over half."], "caution": "Some of these results are doubtful; see the notes after them.", "values": {"sites": {"Sr1": {"Vzz_1e21_V_per_m2": 5.2, "asymmetry": 0.14, "isotope": "87Sr", "quadrupole_coupling_size_MHz": 38.4, "highest_NQR_line_MHz": 6.38}, "Sr2": {"Vzz_1e21_V_per_m2": -3.76, "asymmetry": 0.64, "isotope": "87Sr", "quadrupole_coupling_size_MHz": 27.7, "highest_NQR_line_MHz": 4.47}}}, "structure": {"cell": {"a": 4.156, "b": 14.27, "c": 7.578}, "sites": [["Sr", "4a", 0, 0.0122, 0], ["Sr", "4a", 0, 0.273, 0.1685], ["Au", "4a", 0, 0.3862, 0.7803]], "relaxed_in": "r²SCAN", "starting_structure": "a calculated one from the Alexandria database"}, "ground_state": {"method": "r²SCAN", "program": "our DFT code", "energy_above_hull_meV_per_atom": 21, "magnetic_order": "none"}, "repeats": [{"of": "a calculation of field gradients", "report": ["Electric field gradients at Au, by VASP in r²SCAN, for the crystal at rest. Vzz is the tensor's principal value of largest size, in 10²¹ V/m², and η its asymmetry. C_Q is the size of eQVzz/h, for ¹⁹⁷Au, which has spin 3/2 and Q = +547 mb. Every atom is held where it was in our DFT code's calculation of the field gradients.", "Au: Vzz = −6.39 at 74° to its shortest bond (to Sr) and η = 0.07, so ¹⁹⁷Au has C_Q = 84.5 MHz and its NQR line at 42.3 MHz.", "Among this site's atoms, Vzz lies along 2 different directions.", "Vzz at other sites: Sr1 +5.42, Sr2 −3.92.", "Spin–orbit coupling is left out, which can move the gradients at and beside Au.", "In our tests in r²SCAN, gradients of over 10²¹ V/m² differed between the two codes by 2.5% in the median, and by 14% or more at one site in ten. At Au, our DFT code's come from harder PAW data than its usual ones.", "The number of sites follows from the structure, which the repeat holds, so it isn't checked."]}], "notes_on_the_results": {"notes": ["Among the atoms of Au, Vzz lies along 2 different directions.", "By Löwdin's projections, Au's d orbitals hold 9.70 electrons, and dxy + dx²−y² − (dxz + dyz)/2 − dz² is 0.00, with z along the axis of Vzz. These counts move charge from anions to cations, so they compare only between sites with like neighbours, and to about 0.03 electron. A positive imbalance makes Vzz more positive, but uneven p orbitals, which aren't counted, often outweigh it.", "At Sr1 and Sr2, a coarser mesh of k-points may change the gradient by up to a quarter, or by 0.04 × 10²¹ V/m² where it is small.", "The remaining notes are on the crystal's structure and ground state.", "Another structure of this formula, one built by analogy with a form of SrCaAu, in space group Pbca, lies 20 meV per atom below the crystal."]}, "run_times": {"this_property": ["Our DFT code, r²SCAN single point with electric field gradients, 2 runs (6 atoms, 800 eV cutoff): 18 s (900 k-points) and 1.7 min (1,764 k-points) on 16 vCPUs.", "Our DFT code, r²SCAN single point (6 atoms, 384 k-points): 51 s on 4 vCPUs (Intel Xeon).", "Together these used 36 vCPU-minutes."]}}